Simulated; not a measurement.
{"formula": "BiGaO3", "space_group": "R3c", "property": "relaxed structure and formation energy", "method": {"name": "r²SCAN", "program": "dft", "known_error": "On oxides and halides in our tests, it missed measured formation enthalpies by 0.07 eV per atom and volumes by 1% on average. Its competing phases and elements may have used any of our builds. Put on one zero, their energies agreed within 0.13 meV per atom in nine of ten, but about one magnetic run in fifty ended in another state."}, "notes": ["A learned potential took the relaxation's first steps, and DFT finished it. No distortion of lower symmetry was looked for, except any that an order of spins or orbitals brings, so the crystal may be unstable against one.", "The values with spin–orbit coupling rest on a further run, with no atom moved. All the others leave it out. In our tests on four compounds of Pb, formation energies lay 0.12 eV per atom below measured enthalpies on average without the coupling, and 0.03 below with it.", "The hull is built from a list of measured and predicted phases of these elements, in the same method. Most of those were relaxed by a learned potential and then loosely by DFT, which in a few left the potential's cell as it was.", "Without spin–orbit coupling, which lowers free atoms of Tl, Pb, Bi and Po, the cohesive energy is too high.", "The formation energy is relative to rhombohedral Bi, α-Ga and O₂ molecules.", "The relaxed crystal is itself among the listed phases, one from the Materials Project.", "With spin–orbit coupling a gap in r²SCAN is usually too narrow, so it needn't be nearer the real one than the gap without."], "values": {"formation_energy_eV_per_atom": -1.65, "energy_above_hull_meV_per_atom": 51, "cohesive_energy_eV_per_atom": 4.38, "band_gap_eV": 3.6, "gap_is_direct": false, "least_direct_gap_eV": 3.8, "density_g_per_cm3": 8.95, "volume_Å3_per_atom": 12.13, "magnetic_order": "none", "formation_energy_with_spin_orbit_eV_per_atom": -1.556, "band_gap_with_spin_orbit_eV": 3.16, "least_direct_gap_with_spin_orbit_eV": 3.37, "dimensions_of_bonding": 3, "is_polar": true, "nearest_neighbours_Å": {"Ga–O": 1.93, "Bi–O": 2.27}, "neighbours": {"Bi": "6 O (3 at 2.27 and 3 at 2.52 Å)", "Ga": "6 O (3 at 1.93 and 3 at 2.08 Å) [GaO₆ octahedron, angles 80 to 100°]", "O": "2 Ga at 1.93 and 2.08 Å and 2 Bi at 2.27 and 2.52 Å"}, "shortest_distances_of_other_pairs_Å": {"Bi–Ga": 3.06, "Bi–Bi": 3.93, "Ga–Ga": 3.93}, "lowest_mixture_of_other_formulas": [{"formula": "Bi2Ga4O9", "space_group": "Pbam", "share_of_atoms": 0.75, "formation_energy_eV_per_atom": -1.841, "structure_is_from": "the Materials Project"}, {"formula": "Bi2O3", "space_group": "P2_1/c", "share_of_atoms": 0.25, "formation_energy_eV_per_atom": -1.284, "structure_is_from": "the Materials Project"}], "energy_above_that_mixture_meV_per_atom": 51}, "structure": {"cell": {"a": 5.528, "c": 13.744}, "sites": [["Bi", "6a", 0, 0, 0], ["Ga", "6a", 0, 0, 0.2228], ["O", "18b", 0.1174, 0.3508, 0.2878]], "relaxed_in": "r²SCAN", "before_relaxation": {"source": "a calculated one from the Materials Project", "space_group": "R3c", "cell": {"a": 5.585, "c": 13.888}, "sites": [["Bi", "6a", 0, 0, 0], ["Ga", "6a", 0, 0, 0.2245], ["O", "18b", 0.1058, 0.3505, 0.2901]]}}, "notes_on_the_results": {"notes": ["Through its 6 O, Bi shares a face with 1 Ga, edges with 3 Ga, and corners with 6 Bi (Bi–O–Bi 110°) and 3 Ga. Through its 6 O, Ga shares a face with 1 Bi, edges with 3 Bi, and corners with 3 Bi and 6 Ga (Ga–O–Ga 156°).", "Another structure of this formula, a measured one (COD 4002370) in space group Pcca, lies 35 meV per atom below the crystal. That structure has a formation energy of −1.686 eV per atom and 13.9 Å³ per atom, and is listed with 20 atoms in its primitive cell. On its own mesh of k-points, that structure's gap is 2.4 eV in r²SCAN.", "No moments survive from a start with parallel spins.", "The band gap is indirect, from a point near k = (0, 0.25, 1.19) to the zone-boundary point k = (0, 0.5, 1). The least direct gap lies at the zone-boundary point k = (0, 0.5, 1). Here k is in the reciprocal axes of the conventional cell.", "Without spin–orbit coupling, a wide gap in r²SCAN of an oxide of Bi is typically within about 10% of the measured edge of absorption."]}, "run_times": {"relaxation_and_ground_state": ["The learned potential PET-MAD, first guess at the structure, which DFT may not use (10 atoms): 15 s on 4 vCPUs (Intel Xeon).", "r²SCAN single point, 3 runs (10 atoms): from 6 s (4×4×4 k-mesh) to 12 s (7×7×7 k-mesh) on 4 vCPUs (AMD EPYC), summing to 29 s.", "r²SCAN relaxation (10 atoms, 4×4×4 k-mesh, 7 steps): 12 s on 4 vCPUs (AMD EPYC).", "r²SCAN single point with band energies, 3 runs (10 atoms, 4×4×4 k-mesh): from 7 s (bands at 12 k-points) to 16 s (bands at 62 k-points) on 4 vCPUs (AMD EPYC), summing to 31 s.", "r²SCAN+SOC single point with band energies (10 atoms, 4×4×4 k-mesh, bands at 10 k-points): 17 s on 4 vCPUs (AMD EPYC).", "r²SCAN+SOC single point with band energies (10 atoms, 4×4×4 k-mesh, with a search for the band edges over many further k-points): 13 s on 16 vCPUs (AMD EPYC).", "Together these used 10 vCPU-minutes."]}}